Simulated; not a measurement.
{"formula": "Rb2YbTe2", "space_group": "Ibam", "property": "relaxed structure and formation energy", "method": {"name": "r²SCAN+rVV10", "program": "our DFT code", "known_error": "On compounds with a large volume per atom in our tests, it missed measured formation enthalpies by 0.06 eV per atom and volumes by 1.7% on average. Its competing phases and elements may have used any of our builds. Put on one zero, their energies agreed within 0.13 meV per atom in nine of ten, but about one magnetic run in fifty ended in another state."}, "notes": ["A learned potential took the relaxation's first steps, and DFT finished it. No distortion of lower symmetry was looked for, except any that an order of spins or orbitals brings, so the crystal may be unstable against one.", "The values with spin–orbit coupling rest on a further run, with no atom moved. All the others leave it out. In our tests on six compounds, our DFT code and VASP differed by 0.01 eV per atom on average in the coupling's effect on the formation energy.", "The hull is built from a list of measured and predicted phases of these elements, in the same method. Most of those were relaxed by a learned potential and then loosely by DFT, which in a few left the potential's cell as it was.", "The formation energy is relative to bcc Rb, fcc Yb and trigonal Te.", "Our list of phases has no other structure of this formula, so none was compared.", "r²SCAN binds trivalent Yb too weakly, by about 0.6 eV for each Yb atom beyond its usual error, and divalent YbCl₂ by 0.4, in our tests against measurement.", "Its two gaps alone don't show whether spin–orbit coupling has inverted the bands.", "With spin–orbit coupling a gap in r²SCAN+rVV10 is usually too narrow, unless the bands are inverted, so it needn't be nearer the real one than the gap without."], "caution": "Some of these results are doubtful; see the notes after them.", "structure": {"cell": {"a": 8.217, "b": 14.612, "c": 7.435}, "sites": [["Rb", "8j", 0.153, 0.354, 0], ["Yb", "4a", 0, 0, 0.25], ["Te", "8j", 0.2138, 0.1091, 0]], "relaxed_in": "r²SCAN+rVV10", "before_relaxation": {"source": "a calculated one from the Open Quantum Materials Database", "space_group": "Ibam", "cell": {"a": 8.341, "b": 14.781, "c": 7.604}, "sites": [["Rb", "8j", 0.1527, 0.3532, 0], ["Yb", "4a", 0, 0, 0.25], ["Te", "8j", 0.214, 0.1077, 0]]}}, "values": {"formation_energy_eV_per_atom": -1.378, "energy_above_hull_meV_per_atom": 77, "cohesive_energy_eV_per_atom": 3.16, "band_gap_eV": 0.49, "gap_is_direct": true, "least_direct_gap_eV": 0.49, "density_g_per_cm3": 4.46, "volume_Å3_per_atom": 44.63, "magnetic_order": "none", "formation_energy_with_spin_orbit_eV_per_atom": -1.355, "band_gap_with_spin_orbit_eV": 0.17, "least_direct_gap_with_spin_orbit_eV": 0.18, "dimensions_of_bonding": 3, "is_polar": false, "nearest_neighbours_Å": {"Yb–Te": 3.01, "Rb–Te": 3.61}, "neighbours": {"Rb": "5 Te at 3.61 to 3.91 Å [RbTe₅ square pyramid; 1 more Te at 4.64 Å]", "Yb": "4 Te at 3.01 Å [YbTe₄ tetrahedron, angles 104 to 116°]", "Te": "2 Yb at 3.01 Å (76° apart) and 5 Rb at 3.61 to 3.91 Å"}, "shortest_distances_of_other_pairs_Å": {"Yb–Yb": 3.72}, "lowest_mixture_of_other_formulas": [{"formula": "Rb2Te", "space_group": "Pnma", "share_of_atoms": 0.6, "formation_energy_eV_per_atom": -1.198, "structure_is_from": "the Materials Project"}, {"formula": "YbTe", "space_group": "Fm-3m", "share_of_atoms": 0.4, "formation_energy_eV_per_atom": -1.84, "structure_is_from": "the Materials Project"}], "energy_above_that_mixture_meV_per_atom": 77}, "notes_on_the_results": {"notes": ["With a gap as narrow as this crystal's, r²SCAN+rVV10 can put the wrong valley lowest, as it does in Ge.", "Through its 4 Te, Yb shares edges with 2 Yb. That count leaves out Rb.", "No moments survive from a start with parallel spins.", "The band gap is direct, at Γ. r²SCAN puts ytterbium's filled 4f states too high, so the real gap may be much wider than r²SCAN's."]}, "run_times": {"relaxation_and_ground_state": ["The learned potential PET-MAD, first guess at the structure, which DFT may not use (10 atoms): 10 s on 4 vCPUs (Intel Xeon).", "Our DFT code, r²SCAN+rVV10 single point, 3 runs (10 atoms): from 13 s (32 k-points) to 28 s (3×3×3 k-mesh, spin-polarised) on 4 vCPUs (Intel Xeon), summing to 68 s.", "Our DFT code, r²SCAN+rVV10 relaxation, 2 runs (10 atoms): 9 s (48 k-points, 6 steps) and 12 s (96 k-points, 2 steps) on 16 vCPUs.", "Our DFT code, r²SCAN+rVV10 single point with band energies, 2 runs (10 atoms, 72 k-points): 14 s (bands at 19 k-points) and 18 s (bands at 77 k-points) on 16 vCPUs (Intel Xeon).", "Our DFT code, r²SCAN+rVV10+SOC single point with band energies, 2 runs (10 atoms, 32 k-points): 9 s (bands at 10 k-points) and 17 s (with a search for the band edges over many further k-points) on 16 vCPUs.", "Together these used 26 vCPU-minutes."]}}